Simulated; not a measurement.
{"material": "amorphous As₃₀Te₅₆Se₁₄", "nominal_atomic_percent": {"As": 30.0, "Se": 14.0, "Te": 56.0}, "how_its_cells_were_made": "A learned potential (a NEP) cooled 6 melts of about 100 atoms (starting temperature 1200 K) at 0.7 K/ps, under 0.3 GPa, and another, PET-MAD, annealed them. VASP, in r²SCAN+rVV10 without spin, then relaxed each glass's atoms and volume at 0 K. The melts were cooled under a load, which was chosen to bring six trial glasses near their measured densities. So fast a quench leaves more disorder than a real glass has, and the composition may really crystallise or unmix.", "cell": "Number 1 of 6. One cell's values scatter about the glass's.", "atoms_in_the_cell": {"As": 30, "Se": 14, "Te": 56}, "structure": {"method": "A learned potential's quench, last relaxed in r²SCAN+rVV10 by our DFT code.", "cubic_cell_side_angstrom": 14.863, "positions_angstrom": {"As": [[3.67, 5.48, 8.24], [9.72, 12.72, 7.14], [0.29, 13.18, 3.07], [8.84, 4.54, 13.93], [7.16, 2.45, 1.79], [4.28, 13.04, 7.47], [8.88, 8.63, 7.91], [6.81, 13.34, 10.67], [12.79, 8.04, 1.22], [13.07, 12.45, 12.44], [1.34, 6.45, 4.49], [0.03, 12.7, 14.18], [4.63, 5.64, 5.93], [14.85, 1.92, 2.62], [10.98, 1.27, 7.19], [10.1, 4.68, 5.23], [14.74, 8.51, 4.68], [12.2, 4.27, 8.8], [13.01, 1.93, 8.5], [8.42, 14.29, 4.11], [13.85, 7.92, 12.65], [7.4, 10.58, 2.97], [12.24, 10.47, 9.18], [13.28, 8.23, 9.23], [8.88, 8.18, 5.43], [13.51, 2.87, 4.48], [1.06, 14.36, 12.61], [5.34, 1.44, 8.9], [5.19, 2.06, 5.21], [6.6, 13.74, 8.19]], "Se": [[13.47, 12.35, 4.62], [13.72, 14.65, 11.65], [3.32, 7.55, 5.24], [8.61, 4.42, 1.47], [6.23, 2.95, 7.19], [7.51, 11.74, 7.18], [1.09, 0.32, 4.07], [6.8, 9.22, 4.9], [7.35, 2.71, 4.21], [0.1, 9.11, 10.89], [10.67, 7.06, 8.28], [8.08, 5.95, 5.04], [3.55, 3.84, 4.76], [12.03, 7.38, 11.12]], "Te": [[4.59, 6.64, 1.94], [7.31, 6.65, 8.95], [3.45, 7.66, 12.6], [1.45, 10.32, 5.76], [4.91, 1.48, 13.7], [9.22, 11.4, 14.31], [2.03, 11.2, 13.3], [4.77, 0.16, 2.36], [5.0, 3.34, 10.62], [11.16, 10.53, 6.79], [10.83, 8.68, 2.93], [13.02, 5.19, 3.37], [14.61, 9.64, 2.31], [3.24, 11.93, 9.6], [9.65, 11.97, 3.64], [9.8, 3.64, 7.76], [3.14, 0.55, 7.58], [11.92, 6.45, 5.83], [10.11, 13.11, 9.75], [6.65, 5.89, 13.16], [5.87, 9.99, 13.86], [12.46, 9.7, 14.08], [1.87, 6.16, 1.85], [1.46, 1.72, 14.02], [14.51, 11.78, 8.73], [4.81, 9.39, 1.66], [8.65, 7.28, 11.61], [7.61, 1.28, 13.25], [0.52, 5.31, 10.32], [8.68, 0.22, 1.62], [4.78, 7.78, 8.83], [3.49, 13.12, 0.68], [1.73, 8.75, 14.67], [13.18, 0.27, 1.35], [5.89, 13.45, 4.31], [2.71, 5.06, 12.95], [13.26, 4.26, 0.14], [0.17, 2.82, 7.04], [11.4, 1.32, 4.62], [13.72, 13.6, 6.83], [10.59, 1.43, 11.2], [7.73, 2.49, 10.66], [6.77, 10.71, 10.83], [9.58, 10.51, 10.7], [1.37, 6.68, 8.0], [11.41, 4.07, 11.32], [10.97, 13.51, 13.77], [1.45, 2.76, 9.56], [11.37, 2.35, 0.94], [6.53, 12.5, 0.04], [4.3, 13.74, 11.35], [2.43, 11.61, 3.52], [10.27, 6.79, 14.04], [8.54, 8.71, 1.41], [4.73, 4.07, 14.83], [14.17, 3.06, 12.68]]}}, "density": {"method": "The volume that VASP's r²SCAN+rVV10 gave after the learned potential's quench.", "known_error": "It was about 4% under the measured density in 32 chalcogenide glasses and films.", "g_per_cm3": 5.31}, "thermal_conductivity": {"method": "Calculated by the harmonic theory of Allen and Feldman, in r²SCAN+rVV10 without spin, by our plane-wave PAW DFT code. That relaxed the cell's atoms again at its volume, to 0.003 eV/Å, and found its force constants by perturbation theory, at 300 eV and Γ. They were interpolated to 4×4×4 wavevectors. The long-ranged forces of the Born charges are left out in this cell, where the filled and empty levels at that k-point, which may be a defect's, lie within 0.5 eV, and the levels there are smeared by 0.05 eV. A mode's diffusivity sums its couplings to the others by the heat flux, and we gave that sum's delta function a Gaussian's standard deviation of 0.3 meV, which is four spacings of the lower half of the modes. The modes have Bose–Einstein statistics, and the structure is frozen at every temperature. Anharmonicity, the long free paths of sound waves, any electrons' heat and a film's interfaces are left out.", "known_error": "It usually reads low, and it failed its check on changes. For about 35 chalcogenide glasses and films at room temperature, it gave a median of about 0.75 of the measured value, and 0.6 to 1.15 for eight in ten. Most bulk selenides read about 0.7, as did Ge₂Sb₂Te₅, the best-measured film, while one laboratory's films and two Te-rich glasses mostly read high. It followed the changes among bulk Ge–Ga–Se glasses, but among like tellurides it did worse than assuming none. Other temperatures are unchecked, and many such glasses soften or crystallise below 600 K.", "at_300_k_w_per_m_k": 0.126, "along_x_y_and_z_at_300_k_w_per_m_k": [0.128, 0.123, 0.128], "by_temperature_w_per_m_k": {"100 K": 0.12, "150 K": 0.124, "200 K": 0.125, "250 K": 0.126, "300 K": 0.126, "400 K": 0.127, "500 K": 0.127, "600 K": 0.127}}, "run_times": ["r²SCAN+rVV10 relaxation, perturbation theory and Allen–Feldman sums in our DFT code (100 atoms): 3,303 s on 16 vCPUs (AMD EPYC)."]}